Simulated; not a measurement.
{"formula": "RuPd2Pt9", "space_group": "P4/mmm", "property": "electric field gradients and quadrupole couplings", "method": {"name": "r²SCAN", "program": "our DFT code", "known_error": "These runs use our DFT code's usual PAW data, as the ground state did."}, "notes": ["The gradients are for atoms at rest. Vzz is the tensor's principal value of largest size. A coupling is the size of eQVzz/h, for the isotope's tabulated quadrupole moment Q (Stone, IAEA, INDC(NDS)-0833, 2021). A site's number counts its element's sites in the structure's order.", "Spin–orbit coupling is left out, which can move the gradients at and beside Pt. In our tests it moved some heavy elements' by next to nothing, and Bi's in Bi₂Se₃ by over half.", "The remaining notes are on the crystal's structure and ground state.", "The magnetic orders were compared without spin–orbit coupling, which is strong on Ru, and can change which is lowest.", "r²SCAN can give a metal moments that are too large, or that the real one lacks, and can choose the wrong order."], "caution": "Some of these results are doubtful; see the notes after them.", "structure": {"cell": {"a": 3.923, "c": 11.784}, "sites": [["Ru", "1a", 0, 0, 0], ["Pd", "2g", 0, 0, 0.3313], ["Pt", "1c", 0.5, 0.5, 0], ["Pt", "2e", 0, 0.5, 0.5], ["Pt", "2h", 0.5, 0.5, 0.333], ["Pt", "4i", 0, 0.5, 0.1636]], "relaxed_in": "r²SCAN", "starting_structure": "a calculated one from the Alexandria database"}, "values": {"sites": {"Ru": {"Vzz_1e21_V_per_m2": 1.18, "asymmetry": 0.16, "isotope": "101Ru", "quadrupole_coupling_size_MHz": 13.1, "highest_NQR_line_MHz": 3.91}, "Pd": {"Vzz_1e21_V_per_m2": -0.69, "asymmetry": 0.13, "isotope": "105Pd", "quadrupole_coupling_size_MHz": 11.0, "highest_NQR_line_MHz": 3.28}, "Pt1": {"Vzz_1e21_V_per_m2": -2.68, "asymmetry": 0.28, "Vzz_axis": "along c"}, "Pt2": {"Vzz_1e21_V_per_m2": 3.62, "asymmetry": 0.08, "Vzz_axis": "at right angles to c"}, "Pt3": {"Vzz_1e21_V_per_m2": 1.97, "asymmetry": 0.18, "Vzz_axis": "along c"}, "Pt4": {"Vzz_1e21_V_per_m2": -1.37, "asymmetry": 0.16, "Vzz_axis": "at right angles to c"}}}, "ground_state": {"method": "r²SCAN", "program": "our DFT code", "energy_above_hull_meV_per_atom": 9, "magnetic_order": "antiferromagnetic"}, "notes_on_the_results": {"notes": ["At Pt1, a coarser mesh of k-points changes the gradient by 9%.", "At Pt2, a coarser mesh of k-points changes the gradient by 9%.", "At Pt3, a coarser mesh of k-points changes the gradient by 10%.", "At Pt4, a coarser mesh of k-points changes the gradient by 12%.", "By Löwdin's projections in our DFT code, Pt1's d orbitals hold 8.90 electrons, and dxy + dx²−y² − (dxz + dyz)/2 − dz² is −0.01, with z along the axis of Vzz; Pt2's d orbitals hold 8.95 electrons, and dxy + dx²−y² − (dxz + dyz)/2 − dz² is +0.09, with z along the axis of Vzz; Pt3's d orbitals hold 8.94 electrons, and dxy + dx²−y² − (dxz + dyz)/2 − dz² is +0.06, with z along the axis of Vzz. These counts move charge from anions to cations, so they compare only between sites with like neighbours, and to about 0.03 electron. A positive imbalance makes Vzz more positive, but uneven p orbitals, which aren't counted, often outweigh it.", "The gradient at Pd, Pt1, Pt2, Pt3 and Pt4 is what is left of large parts that cancel. In our repeats of gradients over 0.3 × 10²¹ V/m² that passed our other checks, our DFT code's and VASP's sizes differed by over a quarter at 3 of 36 sites of Pd.", "At Ru and Pd, a coarser mesh of k-points may change the gradient by up to a quarter, or by 0.04 × 10²¹ V/m² where it is small.", "We haven't compared a gradient at Pt1, Pt2, Pt3 and Pt4 with measurement, so the known error doesn't cover it.", "The gradients are those of the magnetic state, whose order, uneven filling of the orbitals or slight distortion can give a site a gradient or an asymmetry that the structure's symmetry forbids. Where it makes a site's atoms differ, the largest is given. Vzz runs from +2.84 to +3.62 at Pt2 and from −1.37 to −0.57 at Pt4. An NQR line leaves out the hyperfine field of that order, which would split it."]}, "run_times": {"this_property": ["Our DFT code, r²SCAN single point with electric field gradients (24 atoms, 528 k-points, spin-polarised): 6.2 min on 16 vCPUs (Intel Xeon).", "Our DFT code, r²SCAN single point with electric field gradients on a coarser k-mesh as a check (24 atoms, 270 k-points, spin-polarised): 85 s on 16 vCPUs (Intel Xeon).", "Our DFT code, r²SCAN single point (24 atoms, 270 k-points, spin-polarised): 1.8 min on 16 vCPUs (AMD EPYC).", "Together these used 2.5 vCPU-hours."]}}